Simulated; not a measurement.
{"formula": "AgCuSe", "space_group": "Cm", "property": "electric field gradients and quadrupole couplings", "method": {"name": "r²SCAN+rVV10", "program": "dft", "known_error": "In our tests on 74 crystals, 83 quadrupole couplings of various elements lay typically 10% from the measured ones, and within 25% four times in five, though small ones can be far off."}, "notes": ["The gradients are for atoms at rest. Vzz is the tensor's principal value of largest size. A coupling is the size of eQVzz/h, for the isotope's tabulated quadrupole moment Q (Stone, IAEA, INDC(NDS)-0833, 2021). A site's number counts its element's sites in the structure's order.", "The remaining notes are on the crystal's structure and ground state.", "r²SCAN+rVV10 puts Cu's and Ag's filled d levels too high, so such a compound's gap is typically 0.6 to 1.1 eV too narrow, and can close."], "structure": {"cell": {"a": 8.684, "b": 4.201, "c": 7.706, "beta": 120.92}, "sites": [["Ag", "2a", 0, 0, 0], ["Ag", "2a", 0.2197, 0, 0.8228], ["Cu", "2a", 0.4972, 0, 0.7479], ["Cu", "2a", 0.7098, 0, 0.5901], ["Se", "2a", 0.2161, 0, 0.464], ["Se", "2a", 0.7366, 0, 0.0749]], "relaxed_in": "r²SCAN+rVV10", "starting_structure": "a calculated one from the Alexandria database"}, "values": {"sites": {"Ag1": {"Vzz_1e21_V_per_m2": 7.35, "asymmetry": 0.8}, "Ag2": {"Vzz_1e21_V_per_m2": 8.97, "asymmetry": 0.24}, "Cu1": {"Vzz_1e21_V_per_m2": -4.37, "asymmetry": 0.09, "Vzz_axis": "towards a neighbouring Se", "isotope": "63Cu", "quadrupole_coupling_size_MHz": 23.3, "highest_NQR_line_MHz": 11.6}, "Cu2": {"Vzz_1e21_V_per_m2": -6.49, "asymmetry": 0.48, "Vzz_axis": "along b", "isotope": "63Cu", "quadrupole_coupling_size_MHz": 34.5, "highest_NQR_line_MHz": 17.9}, "Se1": {"Vzz_1e21_V_per_m2": 13.6, "asymmetry": 0.12}, "Se2": {"Vzz_1e21_V_per_m2": 4.88, "asymmetry": 0.4}}}, "ground_state": {"method": "r²SCAN+rVV10", "program": "dft", "energy_above_hull_meV_per_atom": 64, "magnetic_order": "none"}, "notes_on_the_results": {"notes": ["By Löwdin's projections, Cu1's d orbitals hold 9.76 electrons, and dxy + dx²−y² − (dxz + dyz)/2 − dz² is +0.17, with z along the axis of Vzz; Cu2's d orbitals hold 9.81 electrons, and dxy + dx²−y² − (dxz + dyz)/2 − dz² is +0.08, with z along the axis of Vzz. These counts move charge from anions to cations, so they compare only between sites with like neighbours, and to about 0.03 electron. A positive imbalance makes Vzz more positive, but uneven p orbitals, which aren't counted, often outweigh it.", "The remaining notes are on the crystal's structure and ground state.", "Another structure of this formula, one from Alexandria in space group C2/m, lies 41 meV per atom below the crystal."]}, "run_times": {"this_property": ["r²SCAN+rVV10 single point with electric field gradients (6 atoms, 324 k-points): 31 s on 4 vCPUs (AMD EPYC).", "r²SCAN+rVV10 single point (6 atoms, 324 k-points): 47 s on 4 vCPUs (AMD EPYC).", "Together these used 5.2 vCPU-minutes."]}}